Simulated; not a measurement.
{"material": "amorphous Ge₇S₅₅Te₃₈", "nominal_atomic_percent": {"Ge": 7.0, "S": 55.0, "Te": 38.0}, "how_its_cells_were_made": "A learned potential (a NEP) cooled 6 melts of about 100 atoms (starting temperature 1200 K) at 0.7 K/ps, under 0.3 GPa, and another, PET-MAD, annealed them. VASP, in r²SCAN+rVV10 without spin, then relaxed each glass's atoms and volume at 0 K. The melts were cooled under a load, which was chosen to bring six trial glasses near their measured densities. So fast a quench leaves more disorder than a real glass has, and the composition may really crystallise or unmix.", "cell": "Number 1 of 6. One cell's values scatter about the glass's.", "atoms_in_the_cell": {"Ge": 7, "S": 55, "Te": 38}, "structure": {"method": "A learned potential's quench, last relaxed in r²SCAN+rVV10 by our DFT code.", "cubic_cell_side_angstrom": 14.366, "positions_angstrom": {"Ge": [[13.46, 7.11, 1.33], [3.26, 13.12, 8.0], [12.73, 4.75, 3.68], [5.47, 12.24, 5.27], [3.99, 4.27, 2.37], [2.46, 10.66, 5.67], [10.05, 6.66, 2.64]], "S": [[11.69, 12.54, 3.67], [13.07, 11.84, 13.4], [2.46, 2.28, 4.72], [8.67, 6.59, 0.92], [8.31, 2.18, 7.39], [5.29, 0.38, 11.01], [10.75, 4.56, 2.7], [3.6, 4.72, 7.5], [0.2, 3.97, 12.36], [5.36, 12.53, 7.46], [8.81, 13.88, 11.52], [7.45, 10.62, 10.93], [12.1, 1.58, 3.11], [6.97, 11.69, 13.83], [5.94, 3.36, 1.87], [7.62, 11.97, 4.96], [6.66, 5.99, 9.0], [12.96, 6.85, 13.5], [0.81, 8.55, 1.39], [8.9, 5.61, 5.78], [9.19, 7.32, 4.68], [8.84, 2.11, 4.21], [0.71, 8.53, 7.88], [0.34, 5.99, 12.81], [12.79, 6.2, 5.36], [1.32, 2.91, 13.72], [11.78, 8.11, 2.41], [10.0, 10.48, 6.35], [6.02, 5.48, 12.76], [14.23, 5.16, 2.08], [9.01, 10.51, 8.15], [2.42, 2.65, 2.69], [13.89, 14.36, 8.96], [3.44, 4.82, 9.51], [3.88, 5.57, 4.19], [1.92, 12.74, 6.25], [2.91, 11.67, 9.6], [7.04, 1.43, 8.77], [7.49, 14.09, 2.2], [4.27, 9.63, 1.08], [2.99, 0.97, 8.23], [4.01, 1.9, 11.38], [6.86, 8.81, 10.27], [3.07, 6.72, 10.13], [13.44, 11.36, 9.75], [0.59, 9.98, 4.67], [10.56, 12.02, 2.05], [7.97, 0.98, 5.64], [12.58, 9.58, 10.01], [13.23, 2.69, 4.42], [4.56, 13.86, 4.01], [11.95, 10.01, 6.68], [4.35, 10.46, 4.48], [3.28, 5.64, 0.78], [13.75, 1.38, 7.47]], "Te": [[6.04, 12.13, 1.62], [4.99, 12.46, 12.38], [1.64, 9.77, 12.39], [10.54, 13.57, 6.74], [14.02, 12.54, 2.97], [1.84, 12.56, 11.73], [11.25, 10.29, 13.7], [9.56, 6.55, 11.71], [1.79, 12.96, 0.48], [7.52, 10.11, 3.15], [4.16, 14.26, 0.12], [3.63, 3.98, 13.41], [9.52, 13.97, 0.93], [11.33, 1.81, 7.43], [11.13, 14.02, 10.75], [4.71, 1.56, 5.26], [0.59, 7.24, 9.9], [3.07, 8.73, 7.28], [0.58, 5.42, 6.2], [13.93, 0.66, 1.67], [12.42, 14.27, 13.5], [1.63, 8.05, 3.58], [1.88, 1.2, 10.36], [13.0, 12.21, 7.39], [7.73, 4.26, 11.81], [5.89, 6.97, 3.93], [14.23, 4.64, 8.67], [10.37, 10.21, 11.11], [11.21, 2.45, 10.58], [6.12, 5.27, 6.8], [6.55, 7.97, 1.21], [8.0, 8.12, 8.2], [8.76, 2.84, 14.12], [10.35, 6.55, 9.18], [11.4, 3.05, 13.38], [7.63, 13.46, 9.49], [7.39, 4.15, 3.78], [4.22, 9.28, 13.09]]}}, "density": {"method": "The volume that VASP's r²SCAN+rVV10 gave after the learned potential's quench.", "known_error": "It was about 4% under the measured density in 32 chalcogenide glasses and films.", "g_per_cm3": 3.99}, "thermal_conductivity": {"method": "Calculated by the harmonic theory of Allen and Feldman, in r²SCAN+rVV10 without spin, by our plane-wave PAW DFT code. That relaxed the cell's atoms again at its volume, to 0.003 eV/Å, and found its force constants by perturbation theory, at 300 eV and Γ. They were interpolated to 4×4×4 wavevectors, with the long-ranged forces of the Born charges. A mode's diffusivity sums its couplings to the others by the heat flux, and we gave that sum's delta function a Gaussian's standard deviation of 0.43 meV, which is four spacings of the lower half of the modes. The modes have Bose–Einstein statistics, and the structure is frozen at every temperature. Anharmonicity, the long free paths of sound waves, any electrons' heat and a film's interfaces are left out.", "known_error": "It usually reads low, and it failed its check on changes. For about 35 chalcogenide glasses and films at room temperature, it gave a median of about 0.75 of the measured value, and 0.6 to 1.15 for eight in ten. Most bulk selenides read about 0.7, as did Ge₂Sb₂Te₅, the best-measured film, while one laboratory's films and two Te-rich glasses mostly read high. It followed the changes among bulk Ge–Ga–Se glasses, but among like tellurides it did worse than assuming none. Other temperatures are unchecked, and many such glasses soften or crystallise below 600 K.", "at_300_k_w_per_m_k": 0.15, "along_x_y_and_z_at_300_k_w_per_m_k": [0.166, 0.134, 0.151], "by_temperature_w_per_m_k": {"100 K": 0.136, "150 K": 0.144, "200 K": 0.147, "250 K": 0.149, "300 K": 0.15, "400 K": 0.151, "500 K": 0.152, "600 K": 0.152}}, "dielectric_response": {"method": "Perturbation theory in r²SCAN+rVV10 by our DFT code, on one shifted k-point, with the ions' part from the harmonic modes at Γ. One soft mode can dominate that part in a cell.", "known_error": "These weren't checked against measurements, and defect levels in a quenched cell's gap can inflate them. In 99 chalcogenide cells the electronic constant was a median 6% above that of a method in VASP, and the static one 9%. In this cell, the program warned that the k-points may be too few for this response.", "electronic_dielectric_constant": 9.85, "static_dielectric_constant": 19.0, "mean_born_charges_e": {"Ge": 2.91, "S": -1.14, "Te": 1.11}}, "run_times": ["r²SCAN+rVV10 relaxation, perturbation theory with a field and Allen–Feldman sums in our DFT code (100 atoms): 701 s on 16 vCPUs (AMD EPYC)."]}